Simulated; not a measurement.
{"formula": "HfMnFe", "space_group": "Imma", "property": "a calculation that gave no result", "of": {"calculation": "magnetocrystalline anisotropy", "settings": {"functional": "r2SCAN", "self-consistent": false}}, "method": {"name": "magnetocrystalline anisotropy, for the crystal as relaxed in r²SCAN", "program": "dft"}, "notes": ["The remaining notes are on the crystal's structure and ground state.", "r²SCAN puts the magnetic metals Cr, Fe and Co too low in energy beside many of their compounds, so one that has been made can seem unstable, most of all where that element is among its competing phases.", "r²SCAN can give a metal moments that are too large, or that the real one lacks, and can choose the wrong order."], "structure": {"cell": {"a": 5.094, "b": 4.915, "c": 7.004}, "sites": [["Hf", "4e", 0, 0.25, 0.6263], ["Mn", "4c", 0.25, 0.25, 0.25], ["Fe", "4a", 0, 0, 0]], "relaxed_in": "r²SCAN", "starting_structure": "a calculated one from the Alexandria database"}, "ground_state": {"method": "r²SCAN", "program": "dft", "energy_above_hull_meV_per_atom": 59, "magnetic_order": "ferrimagnetic"}, "notes_on_the_results": {"notes": ["The anisotropy is not settled, since the spins' response to spin–orbit coupling comes out unstable. An unstable response may be the method's fault, or the calculated collinear order may be no minimum."]}, "run_times": {"this_calculation": ["r²SCAN single point with force-theorem magnetic anisotropy, stopped by an error, 3 runs (6 atoms, 432 k-points, spin-polarised): 26 to 44 s each on 16 vCPUs (AMD EPYC), summing to 1.8 min."]}}